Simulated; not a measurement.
{"material": "amorphous SiO₂/largely crystalline HfO₂ with an oxide layer of 50% Ca and 50% Pb", "family": "dipole layers between amorphous silica and largely crystalline hafnia", "design": {"dopant": "Ca", "codopant": "Pb", "share": 50}, "added_cations_1e14_per_cm2": {"Ca": 3.63, "Pb": 3.63}, "method": "Learned potentials made this structure. NEP89 quenched the two films, and PET-MAD relaxed them, and then, with every mass set to 25 u, melted the middle of the stack at 5000 K, held it at 3200 K for 4.5 ps, cooled it to 1400 K in 9 ps and then to 100 K, and relaxed it. r²SCAN at 500 eV (PAW, Γ point, dipole correction) then relaxed it for up to 12 steps, towards 0.12 eV/Å. Atoms tagged 0 stayed where the potentials put them, and those tagged 2 moved as one body. The undoped stacks' and crystalline oxides' values were calculated beforehand in the DFT code, with the same PAW files. A threshold shift is the vacuum step of a blank, which is the same stack with a layer of HfO₂, less this stack's.", "check_against_measurements": "This method missed its check: for six elements, differences between mean shifts were 0.32 V off, where 0.25 was allowed and predicting no change gives 0.44. That supports a large change's direction, and not its size. The other quantities are unchecked. No measured shift was compared for Ca. No measured shift was compared for Pb.", "limits": "There is no silicon channel, gate metal or fixed charge, and the layer was put at the interface by hand. The potentials have no explicit long-range electrostatics. PET-MAD's energies favour large dipoles more than r²SCAN's do, so it probably exaggerates differences between layers. The slab's free faces can set its gap. The melt's height is fixed by an assumed volume for each oxide, which the added thickness mostly repeats.", "note": "This is one small glass. Its step scatters from glass to glass by 0.6 to 1.2 V, depending on the layer, so only the mean of many is a prediction. A state's shares are as the DFT code divides it among the atoms, and another division would give other shares.", "zero_of_the_shifts": "The blank only adds HfO₂ to HfO₂, which should shift nothing, yet its vacuum step lies 0.26 ± 0.05 V from that of the stack with no layer, for an unknown cause. So the zero of these shifts is unsure by about that much, and those from the blank were mostly more negative than the measured ones.", "threshold_shift_of_all_cells_V": {"mean": -0.841, "standard_error": 0.073, "cells": 128, "mean_from_the_stack_with_no_layer": -0.576}, "r2SCAN": {"vacuum_step_hafnia_less_silica_eV": -1.378, "slab_gap_eV": 3.162, "highest_filled_state_shares": {"Si": 0.02, "O": 0.77, "Hf": 0.03, "Ca": 0.01, "Pb": 0.18}, "lowest_empty_state_shares": {"Si": 0.02, "O": 0.3, "Hf": 0.0, "Ca": 0.0, "Pb": 0.68}, "threshold_shift_V": -0.238, "largest_force_left_eV_per_angstrom": 0.108, "dopants": {"Ca": {"effective_coordination_number": 5.1, "oxygen_bond_angstrom": 2.352, "share_of_its_oxygens_on_Si": 0.28, "share_of_its_oxygens_on_Hf": 0.72}, "Pb": {"effective_coordination_number": 2.9, "oxygen_bond_angstrom": 2.264, "share_of_its_oxygens_on_Si": 0.36, "share_of_its_oxygens_on_Hf": 0.64}}, "Si_O_Si_bridges": 45, "oxygens_on_one_Si": 6, "O_O_bonds": 0}, "structure_from_the_learned_potentials": {"cell_angstrom": [10.5, 10.5, 29.0], "elements": "Si O Si O O O O O O Si O O O O Si Si O Si O Si O O O O Si O Si Si O O Si O O Si Si Si O O O Si O Si O O O Si Si Si Si O O O O O O O O O O O Si Si O O Si O O Si O O O O Hf O O O O O O O O O O O Hf Hf Hf O Hf O O O O O Hf Hf O O Hf O Hf O O O Hf O O O O Hf Hf O O Hf O O O O Hf Hf O O Hf Hf O O Hf O O Hf O O O Hf Hf O O O Hf O Hf O Hf O Ca O Pb O O Ca O O Pb O Pb Ca O O Ca Pb", "tags": "1110101011001010111000011000011000001001101011011110011011100010000111001111212221121112122211122121222212112221222121112112111221111221122122221111111111111111", "positions_angstrom": [[5.955, 9.908, 10.516], [10.475, 1.108, 10.32], [2.495, 8.583, 11.5], [9.895, 1.526, 6.088], [6.532, 2.597, 12.373], [2.95, 8.216, 5.366], [3.717, 7.946, 12.287], [3.954, 6.67, 8.791], [9.143, 2.654, 11.976], [10.072, 1.315, 11.93], [7.539, 0.433, 5.32], [5.524, 9.154, 5.291], [1.27, 7.498, 11.65], [8.316, 4.594, 7.732], [6.974, 8.263, 12.806], [4.426, 3.384, 8.614], [3.612, 1.728, 12.408], [7.234, 4.505, 8.913], [2.348, 2.102, 10.228], [0.412, 2.685, 6.631], [1.203, 8.597, 7.277], [1.874, 0.763, 8.256], [1.94, 2.366, 6.215], [7.318, 5.925, 9.752], [8.22, 6.112, 11.114], [10.326, 4.081, 6.066], [7.068, 9.426, 5.761], [8.041, 10.284, 8.361], [0.317, 2.795, 8.26], [5.444, 8.512, 9.866], [2.306, 0.903, 12.99], [9.375, 7.399, 7.312], [2.1, 6.208, 6.86], [9.219, 7.242, 5.694], [4.06, 9.236, 6.021], [2.875, 1.327, 7.066], [0.946, 1.724, 12.745], [3.12, 4.274, 8.286], [8.546, 5.795, 5.369], [7.716, 3.32, 11.614], [6.269, 9.592, 12.07], [1.636, 7.568, 6.088], [8.012, 7.591, 11.726], [5.764, 4.244, 8.261], [7.598, 3.356, 9.981], [3.849, 1.809, 10.815], [8.265, 1.59, 6.197], [4.097, 8.266, 9.016], [0.505, 6.822, 10.398], [4.624, 3.088, 10.197], [7.386, 10.278, 9.833], [0.289, 7.352, 5.161], [3.415, 0.221, 6.022], [9.8, 5.871, 10.85], [2.825, 8.771, 9.894], [9.588, 9.929, 8.025], [6.008, 7.069, 13.273], [4.758, 0.505, 10.379], [9.337, 0.092, 12.612], [7.849, 1.303, 7.775], [10.303, 8.498, 8.075], [2.657, 5.803, 8.335], [1.509, 5.972, 9.459], [7.112, 9.356, 7.393], [8.732, 4.411, 6.188], [4.313, 8.902, 7.572], [8.168, 8.371, 5.16], [1.058, 1.718, 9.297], [2.111, 10.009, 12.141], [10.402, 8.082, 9.602], [4.19, 2.051, 7.711], [7.878, 3.098, 5.695], [4.299, 4.8, 17.925], [9.29, 5.875, 18.136], [0.802, 6.187, 20.102], [9.136, 3.185, 17.875], [0.773, 4.216, 23.839], [8.131, 9.065, 16.685], [4.275, 4.217, 23.839], [0.774, 9.466, 23.84], [9.526, 1.807, 21.83], [2.49, 0.833, 18.078], [4.161, 4.021, 16.141], [7.774, 9.465, 23.839], [7.964, 9.751, 18.509], [7.68, 4.63, 18.382], [5.999, 7.3, 19.71], [4.276, 9.465, 23.839], [2.664, 7.058, 19.69], [6.025, 9.783, 22.02], [6.023, 1.81, 21.83], [9.526, 9.782, 22.019], [7.764, 8.312, 19.949], [2.658, 0.589, 14.518], [7.791, 2.112, 16.519], [2.524, 8.315, 23.41], [4.271, 7.025, 23.777], [2.708, 6.101, 17.939], [9.526, 3.066, 23.412], [7.336, 4.12, 16.375], [4.275, 5.65, 22.309], [7.777, 4.216, 23.84], [7.777, 7.024, 23.78], [4.276, 1.776, 23.787], [9.4, 7.054, 19.72], [2.524, 4.534, 22.021], [4.255, 8.37, 20.044], [9.959, 8.732, 18.836], [9.526, 4.53, 22.017], [6.025, 3.065, 23.413], [9.526, 8.314, 23.411], [2.275, 8.781, 18.652], [0.775, 7.024, 23.784], [4.276, 0.403, 22.314], [2.519, 7.061, 21.826], [4.347, 0.888, 19.998], [0.776, 1.775, 23.785], [7.848, 3.2, 19.989], [6.258, 1.952, 19.723], [0.758, 10.065, 18.088], [2.527, 1.813, 21.832], [0.854, 9.564, 16.206], [9.506, 2.04, 19.629], [2.525, 3.067, 23.414], [6.09, 1.923, 15.313], [0.753, 0.607, 20.119], [2.32, 2.021, 19.734], [6.026, 4.533, 22.022], [6.026, 7.058, 21.828], [4.061, 9.818, 18.588], [7.663, 5.843, 20.177], [0.647, 3.159, 19.779], [7.843, 0.615, 20.221], [7.776, 0.4, 22.312], [0.774, 5.652, 22.31], [8.785, 1.335, 15.128], [5.76, 3.52, 18.633], [7.775, 1.774, 23.782], [0.776, 0.402, 22.313], [6.756, 1.011, 17.974], [7.777, 5.649, 22.31], [9.528, 7.058, 21.828], [6.025, 8.315, 23.41], [2.526, 9.786, 22.022], [9.541, 9.797, 14.854], [5.962, 8.964, 18.387], [2.727, 8.91, 15.219], [2.975, 3.503, 18.664], [4.298, 5.826, 20.13], [7.242, 0.841, 13.498], [7.742, 4.913, 12.099], [9.496, 0.686, 18.045], [6.286, 8.136, 16.026], [7.554, 8.958, 14.118], [5.876, 4.059, 14.629], [0.785, 4.703, 18.181], [4.24, 9.844, 16.587], [6.039, 6.112, 18.03], [3.932, 1.663, 16.09], [4.666, 6.043, 11.962]]}, "structure_after_r2SCAN": {"cell_angstrom": [10.5, 10.5, 29.0], "elements": "Si O Si O O O O O O Si O O O O Si Si O Si O Si O O O O Si O Si Si O O Si O O Si Si Si O O O Si O Si O O O Si Si Si Si O O O O O O O O O O O Si Si O O Si O O Si O O O O Hf O O O O O O O O O O O Hf Hf Hf O Hf O O O O O Hf Hf O O Hf O Hf O O O Hf O O O O Hf Hf O O Hf O O O O Hf Hf O O Hf Hf O O Hf O O Hf O O O Hf Hf O O O Hf O Hf O Hf O Ca O Pb O O Ca O O Pb O Pb Ca O O Ca Pb", "tags": "1110101011001010111000011000011000001001101011011110011011100010000111001111212221121112122211122121222212112221222121112112111221111221122122221111111111111111", "positions_angstrom": [[5.997, 9.879, 10.547], [10.557, 1.077, 10.36], [2.553, 8.505, 11.514], [9.895, 1.526, 6.088], [6.675, 2.458, 12.408], [2.95, 8.216, 5.366], [3.774, 7.786, 12.229], [3.954, 6.67, 8.791], [9.276, 2.634, 11.985], [10.179, 1.267, 11.975], [7.539, 0.433, 5.32], [5.524, 9.154, 5.291], [1.282, 7.478, 11.651], [8.316, 4.594, 7.732], [6.987, 8.197, 12.855], [4.426, 3.384, 8.614], [3.666, 1.673, 12.411], [7.243, 4.466, 8.925], [2.394, 2.101, 10.22], [0.412, 2.685, 6.631], [1.203, 8.597, 7.277], [1.874, 0.763, 8.256], [1.94, 2.366, 6.215], [7.31, 5.873, 9.788], [8.231, 6.049, 11.135], [10.326, 4.081, 6.066], [7.068, 9.426, 5.761], [8.041, 10.284, 8.361], [0.317, 2.795, 8.26], [5.478, 8.504, 9.862], [2.422, 0.819, 13.065], [9.375, 7.399, 7.312], [2.1, 6.208, 6.86], [9.219, 7.242, 5.694], [4.06, 9.236, 6.021], [2.875, 1.327, 7.066], [1.053, 1.634, 12.821], [3.12, 4.274, 8.286], [8.546, 5.795, 5.369], [7.808, 3.24, 11.631], [6.305, 9.534, 12.106], [1.636, 7.568, 6.088], [7.997, 7.516, 11.762], [5.764, 4.244, 8.261], [7.632, 3.315, 9.994], [3.888, 1.784, 10.815], [8.265, 1.59, 6.197], [4.124, 8.262, 9.023], [0.512, 6.816, 10.397], [4.652, 3.075, 10.2], [7.418, 10.261, 9.849], [0.289, 7.352, 5.161], [3.415, 0.221, 6.022], [9.812, 5.858, 10.849], [2.861, 8.773, 9.918], [9.588, 9.929, 8.025], [6.014, 7.016, 13.351], [4.81, 0.487, 10.392], [9.441, 0.039, 12.65], [7.849, 1.303, 7.775], [10.303, 8.498, 8.075], [2.657, 5.803, 8.335], [1.51, 5.959, 9.46], [7.112, 9.356, 7.393], [8.732, 4.411, 6.188], [4.313, 8.902, 7.572], [8.168, 8.371, 5.16], [1.083, 1.725, 9.304], [2.226, 9.902, 12.258], [10.413, 8.076, 9.599], [4.19, 2.051, 7.711], [7.878, 3.098, 5.695], [4.496, 4.428, 18.162], [9.487, 5.477, 18.34], [0.997, 5.798, 20.287], [9.33, 2.788, 18.086], [0.977, 3.801, 24.022], [8.309, 8.8, 16.773], [4.479, 3.802, 24.022], [0.978, 9.051, 24.022], [9.73, 1.392, 22.012], [2.684, 0.428, 18.236], [4.402, 3.724, 16.339], [7.979, 9.05, 24.021], [8.161, 9.366, 18.655], [7.878, 4.241, 18.608], [6.195, 6.922, 19.888], [4.48, 9.05, 24.022], [2.849, 6.682, 19.872], [6.23, 9.368, 22.202], [6.227, 1.394, 22.013], [9.73, 9.367, 22.201], [7.963, 7.924, 20.094], [2.84, 0.519, 14.592], [7.987, 1.761, 16.696], [2.728, 7.9, 23.593], [4.476, 6.61, 23.96], [2.888, 5.694, 18.15], [9.73, 2.65, 23.595], [7.552, 3.771, 16.595], [4.479, 5.235, 22.492], [7.981, 3.801, 24.023], [7.981, 6.609, 23.962], [4.48, 1.36, 23.969], [9.606, 6.674, 19.899], [2.729, 4.119, 22.204], [4.448, 7.993, 20.199], [10.14, 8.321, 18.934], [9.73, 4.114, 22.2], [6.229, 2.65, 23.596], [9.73, 7.899, 23.593], [2.463, 8.38, 18.784], [0.979, 6.608, 23.966], [4.48, -0.012, 22.496], [2.723, 6.646, 22.008], [4.542, 0.468, 20.166], [0.98, 1.36, 23.968], [8.048, 2.789, 20.199], [6.455, 1.548, 19.911], [0.946, 9.67, 18.216], [2.731, 1.398, 22.014], [1.029, 9.302, 16.295], [9.708, 1.632, 19.824], [2.729, 2.652, 23.597], [6.292, 1.654, 15.464], [0.957, 0.187, 20.283], [2.522, 1.594, 19.91], [6.23, 4.118, 22.204], [6.23, 6.643, 22.01], [4.246, 9.424, 18.726], [7.871, 5.457, 20.37], [0.859, 2.742, 19.962], [8.041, 0.198, 20.39], [7.98, -0.015, 22.495], [0.979, 5.237, 22.492], [8.986, 1.08, 15.262], [5.946, 3.136, 18.869], [7.979, 1.359, 23.964], [0.981, -0.013, 22.496], [6.943, 0.647, 18.145], [7.981, 5.234, 22.493], [9.732, 6.643, 22.01], [6.229, 7.9, 23.592], [2.73, 9.371, 22.205], [9.687, 9.558, 14.914], [6.153, 8.576, 18.524], [2.899, 8.789, 15.212], [3.188, 3.055, 18.809], [4.486, 5.44, 20.31], [7.4, 0.723, 13.584], [7.798, 4.834, 12.119], [9.695, 0.299, 18.222], [6.457, 7.888, 16.117], [7.627, 8.864, 14.159], [6.11, 3.846, 14.873], [0.971, 4.285, 18.359], [4.429, 9.516, 16.697], [6.237, 5.722, 18.234], [4.163, 1.387, 16.291], [4.749, 5.892, 12.037]]}, "run_times": ["melt and quench of 2 cells with the learned potential PET-MAD, 64 runs (160 atoms): 2,418 to 5,605 s each on 4 vCPUs (AMD EPYC, Intel Xeon).", "r²SCAN relaxation, 128 runs (160 atoms): 101 to 1,026 s each on 16 vCPUs (AMD EPYC, Intel Xeon).", "HSE06 single point, 4 runs (160 atoms): 413 to 654 s each on 16 vCPUs (AMD EPYC)."]}